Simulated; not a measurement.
{"formula": "NaBaP3O9", "space_group": "P2_12_12_1", "property": "formation and cohesive energy", "units": {"formation energy": "eV per atom", "cohesive energy": "eV per atom"}, "notes": ["The measured volume is a single paper's, mostly at room temperature, and other papers' can differ from it by 1 or 2%.", "These energies are for 0 K, without zero-point motion, and without spin–orbit coupling unless their method names it.", "The starting structure is a measured one from the Crystallography Open Database, with 56 atoms in the primitive cell.", "A method without structure_from relaxed the crystal itself. Its time sums all of its runs on this crystal, with any search of magnetic orders. A method with structure_from starts from that ground state, whose runs its time leaves out, and so does one with relaxed_again_from, which then relaxes the crystal by its own method. Runs on elements and free atoms, which many crystals share, are mostly left out too. Machines differ, so like runs' times can differ severalfold. K-points are counted before symmetry."], "calculated": {"the local density approximation": [{"method": "LDA", "program": "our DFT code", "notes": ["Its PAW files were made for PBE, and in tests two programs' LDA formation energies typically differed by 0.01 eV per atom, and by 0.02 in oxides."], "values": {"formation energy": -2.737}, "volume_above_measured_percent": -5.1, "vCPU_hours": 0.79, "longest_run": "Our DFT code, LDA single point (56 atoms, 60 k-points): 61 s on 16 vCPUs (Intel Xeon)"}], "GGAs": [{"method": "BLYP", "program": "our DFT code", "values": {"formation energy": -2.436}, "volume_above_measured_percent": 9.3, "vCPU_hours": 1.8, "longest_run": "Our DFT code, BLYP single point with band energies (56 atoms, 12 k-points, bands at 51 k-points): 4.6 min on 16 vCPUs (AMD EPYC)"}, {"method": "PBE", "program": "VASP 6.6.1", "values": {"formation energy": -2.423}, "volume_above_measured_percent": 5.6}, {"method": "PBE", "program": "our DFT code", "values": {"formation energy": -2.416}, "volume_above_measured_percent": 5.7, "vCPU_hours": 0.77, "longest_run": "Our DFT code, PBE single point (56 atoms, 12 k-points, spin-polarised): 1.8 min on 4 vCPUs (AMD EPYC)"}, {"method": "PBEsol", "program": "our DFT code", "values": {"formation energy": -2.496}, "volume_above_measured_percent": 0.7, "vCPU_hours": 0.72, "longest_run": "Our DFT code, PBEsol single point (56 atoms, 12 k-points, spin-polarised): 97 s on 4 vCPUs (AMD EPYC)"}, {"method": "PBEsol", "program": "VASP 6.6.1", "values": {"formation energy": -2.502}, "volume_above_measured_percent": 0.8}, {"method": "revPBE", "program": "our DFT code", "values": {"formation energy": -2.287}, "volume_above_measured_percent": 11.1, "vCPU_hours": 0.86, "longest_run": "Our DFT code, revPBE single point (56 atoms, 12 k-points, spin-polarised): 1.9 min on 4 vCPUs (AMD EPYC)"}, {"method": "RPBE", "program": "our DFT code", "values": {"formation energy": -2.281}, "volume_above_measured_percent": 12.1, "vCPU_hours": 0.91, "longest_run": "Our DFT code, RPBE single point (56 atoms, 12 k-points, spin-polarised): 1.8 min on 4 vCPUs (AMD EPYC)"}], "GGAs with dispersion forces": [{"method": "BEEF-vdW", "program": "VASP 6.6.1", "values": {"formation energy": -2.439}, "volume_above_measured_percent": 5.4}, {"method": "optB86b-vdW", "program": "VASP 6.6.1", "values": {"formation energy": -2.533}, "volume_above_measured_percent": -0.5}, {"method": "optB88-vdW", "program": "VASP 6.6.1", "values": {"formation energy": -2.571}, "volume_above_measured_percent": -0.1}, {"method": "PBE+D3", "program": "our DFT code", "values": {"formation energy": -2.463}, "volume_above_measured_percent": 0.7, "vCPU_hours": 0.81, "longest_run": "Our DFT code, PBE+D3 single point (56 atoms, 12 k-points, spin-polarised): 1.9 min on 4 vCPUs (AMD EPYC)"}, {"method": "rev-vdW-DF2", "program": "VASP 6.6.1", "values": {"formation energy": -2.517}, "volume_above_measured_percent": 0.3}, {"method": "revPBE+D3", "program": "our DFT code", "values": {"formation energy": -2.374}, "volume_above_measured_percent": 0.9, "vCPU_hours": 0.75, "longest_run": "Our DFT code, revPBE+D3 single point (56 atoms, 12 k-points, spin-polarised): 1.9 min on 4 vCPUs (AMD EPYC)"}, {"method": "rVV10", "program": "VASP 6.6.1", "values": {"formation energy": -2.493}, "volume_above_measured_percent": 0.7}, {"method": "vdW-DF-cx", "program": "VASP 6.6.1", "values": {"formation energy": -2.498}, "volume_above_measured_percent": 0.3}, {"method": "vdW-DF2", "program": "VASP 6.6.1", "values": {"formation energy": -2.506}, "volume_above_measured_percent": 5.2}, {"method": "vdW-DF3-opt2", "program": "VASP 6.6.1", "values": {"formation energy": -2.546}, "volume_above_measured_percent": -0.8}], "meta-GGAs": [{"method": "LAK", "program": "VASP 6.6.1", "values": {"formation energy": -2.641}, "volume_above_measured_percent": -0.4}, {"method": "MS2", "program": "VASP 6.6.1", "values": {"formation energy": -2.499}, "volume_above_measured_percent": 0.4}, {"method": "revTPSS", "program": "VASP 6.6.1", "notes": ["In our tests this functional took one or more elements, which it isn't run on, to energies that seem too low by over 0.1 eV per atom. A compound could do the same."], "values": {"formation energy": -2.445}, "volume_above_measured_percent": 3.4}, {"method": "r²SCAN", "program": "our DFT code", "values": {"formation energy": -2.626, "cohesive energy": 5.4}, "volume_above_measured_percent": 0.4, "vCPU_hours": 0.8, "longest_run": "Our DFT code, r²SCAN single point with band energies (56 atoms, 12 k-points, bands at 51 k-points): 48 s on 16 vCPUs (AMD EPYC)"}, {"method": "r²SCAN", "program": "VASP 6.6.1", "values": {"formation energy": -2.63, "cohesive energy": 5.38}, "volume_above_measured_percent": 0.2}, {"method": "r²SCAN", "program": "ABINIT 10.8.3", "notes": ["With this program's PAW files, the formation energies of some oxides, nitrides and fluorides lay 0.04 to 0.07 eV per atom from another program's in tests."], "values": {"formation energy": -2.584}, "volume_above_measured_percent": 1.2}, {"method": "r²SCAN+D3", "program": "our DFT code", "values": {"formation energy": -2.654}, "volume_above_measured_percent": -1.9, "vCPU_hours": 1.0, "longest_run": "Our DFT code, r²SCAN+D3 single point with band energies (56 atoms, 12 k-points, bands at 51 k-points): 1.8 min on 16 vCPUs (AMD EPYC)"}, {"method": "r²SCAN+D4", "program": "our DFT code", "values": {"formation energy": -2.656}, "volume_above_measured_percent": -1.5, "vCPU_hours": 1.2, "longest_run": "Our DFT code, r²SCAN+D4 single point with band energies (56 atoms, 12 k-points, bands at 51 k-points): 2.0 min on 16 vCPUs (Intel Xeon)"}, {"method": "r²SCAN+rVV10", "program": "our DFT code", "values": {"formation energy": -2.664, "cohesive energy": 5.5}, "volume_above_measured_percent": -2.3, "vCPU_hours": 1.5, "longest_run": "Our DFT code, r²SCAN+rVV10 single point (56 atoms, 60 k-points): 2.8 min on 16 vCPUs (AMD EPYC)"}, {"method": "SCAN", "program": "VASP 6.6.1", "values": {"formation energy": -2.662}, "volume_above_measured_percent": -0.7}], "hybrid functionals": [{"method": "B3LYP", "program": "our DFT code", "values": {"formation energy": -2.592}, "volume_above_measured_percent": 5.6, "vCPU_hours": 2.2, "longest_run": "Our DFT code, B3LYP relaxation (56 atoms, 4 k-points, 8 steps): 1.7 min on 16 vCPUs (AMD EPYC)"}, {"method": "HSE06", "program": "our DFT code", "values": {"formation energy": -2.539}, "volume_above_measured_percent": 3.0, "vCPU_hours": 2.3, "longest_run": "Our DFT code, HSE06 single point with band energies (56 atoms, 8 k-points, bands at 1 k-point): 1.9 min on 32 vCPUs (Intel Xeon)"}, {"method": "HSE06", "program": "VASP 6.6.1", "values": {"formation energy": -2.542}, "volume_above_measured_percent": 2.9}, {"method": "HSE06+D3", "program": "our DFT code", "values": {"formation energy": -2.591}, "volume_above_measured_percent": -2.6, "vCPU_hours": 3.0, "longest_run": "Our DFT code, r²SCAN+rVV10 single point (56 atoms, 60 k-points): 2.8 min on 16 vCPUs (AMD EPYC)"}, {"method": "HSEsol", "program": "our DFT code", "values": {"formation energy": -2.611}, "volume_above_measured_percent": -0.6, "vCPU_hours": 6.6, "longest_run": "Our DFT code, HSEsol relaxation (56 atoms, 4 k-points, 9 steps): 14 min on 16 vCPUs (AMD EPYC)"}, {"method": "PBE0", "program": "our DFT code", "values": {"formation energy": -2.547}, "volume_above_measured_percent": 2.8, "vCPU_hours": 2.5, "longest_run": "Our DFT code, PBE0 relaxation (56 atoms, 4 k-points, 9 steps): 2.8 min on 16 vCPUs (Intel Xeon)"}, {"method": "r²SCAN0", "program": "our DFT code", "values": {"formation energy": -2.686}, "volume_above_measured_percent": -0.5, "vCPU_hours": 2.7, "longest_run": "Our DFT code, r²SCAN0 relaxation (56 atoms, 4 k-points, 9 steps): 2.7 min on 16 vCPUs (Intel Xeon)"}, {"method": "r²SCANh", "program": "our DFT code", "values": {"formation energy": -2.651}, "volume_above_measured_percent": 0.0, "vCPU_hours": 2.2, "longest_run": "Our DFT code, r²SCANh relaxation (56 atoms, 4 k-points, 8 steps): 2.7 min on 16 vCPUs (Intel Xeon)"}]}, "without_a_value": [{"methods": ["AM05 in VASP"], "why": "It ran, and gave no value of this that we count. Its report says: Elemental O couldn't be calculated in AM05, so there is no formation energy."}, {"methods": ["r²SCAN-L in VASP"], "why": "Our set-up doesn't run it."}, {"methods": ["OFR2 in VASP"], "why": "Our set-up doesn't run it."}], "notes_on_the_results": {"notes_on_several_methods": [{"methods": "all", "note": "Its formation energy is from bcc Na (space group Im-3m), bcc Ba (space group Im-3m), black P (space group Cmce; measured enthalpies usually start from red P or else from white P, which lies higher) and O₂ molecules."}]}}